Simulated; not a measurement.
{"formula": "Ba4PdBi8", "space_group": "Pmm2", "property": "plasma frequency and Fermi velocity", "method": {"name": "r²SCAN+rVV10", "program": "The DFT code and BoltzTraP2 26.3.1", "known_error": "In our tests on 28 metals, its plasma frequencies missed the measured ones by 13% in the median and were mostly too high, most of all in the magnets Fe and FeSn, at 1.7 and 2.6 times the measured."}, "notes": ["BoltzTraP2 interpolated the bands from 1456 irreducible k-points. The sums over the Fermi surface are at 300 K, without spin–orbit coupling. The plasma frequency is Drude's, unscreened. All electrons are taken to have one mean free path λ, which isn't calculated. Correlations that make electrons heavier are left out."], "values": {"plasma_frequency_eV": 3.19, "rms_fermi_velocity_1e5_m_per_s": 6.37, "resistivity_times_mean_free_path_1e-16_ohm_m2": 36.1, "lowest_plasma_frequency_eV": 1.22, "highest_plasma_frequency_eV": 4.01, "resistivity_times_mean_free_path_along_best_axis_1e-16_ohm_m2": 25.5, "resistivity_times_mean_free_path_along_worst_axis_1e-16_ohm_m2": 129}, "structure": {"cell": {"a": 4.764, "b": 5.046, "c": 18.794}, "sites": [["Ba", "1a", 0, 0, 0], ["Ba", "1b", 0, 0.5, 0.4908], ["Ba", "1c", 0.5, 0, 0.205], ["Ba", "1d", 0.5, 0.5, 0.7016], ["Pd", "1a", 0, 0, 0.7871], ["Bi", "1a", 0, 0, 0.3536], ["Bi", "1a", 0, 0, 0.6399], ["Bi", "1b", 0, 0.5, 0.1567], ["Bi", "1b", 0, 0.5, 0.8568], ["Bi", "1c", 0.5, 0, 0.5327], ["Bi", "1c", 0.5, 0, 0.8557], ["Bi", "1d", 0.5, 0.5, 0.0486], ["Bi", "1d", 0.5, 0.5, 0.3425]], "relaxed_in": "r²SCAN+rVV10", "starting_structure": "a calculated one from the Alexandria database"}, "ground_state": {"method": "r²SCAN+rVV10", "program": "dft", "energy_above_hull_meV_per_atom": 31, "magnetic_order": "none"}, "notes_on_the_results": {"notes": ["The plasma frequency is 4.01 eV along b, 3.60 along a and 1.22 along c, with a root mean square of 3.19. On their own k-mesh, these sums have 0.33 states per eV and atom at the Fermi level.", "The resistivity times λ is 25.5 × 10⁻¹⁶ Ω m² along b, 27.5 along a and 129 along c, with a harmonic mean of 36.1."]}, "run_times": {"this_property": ["r²SCAN+rVV10 single point with band energies, 9 runs (13 atoms, 112 k-points): from 23 s (bands at 42 k-points) to 2.8 min (bands at 1,456 k-points) on 16 vCPUs, summing to 11 min.", "BoltzTraP2, band interpolation and Boltzmann transport, 5 runs (13 atoms, 9 bands): from 3 s (42 irreducible k-points) to 14 s (1,456 irreducible k-points) on 4 vCPUs (Intel Xeon), summing to 30 s.", "Together these used 2.9 vCPU-hours."]}}